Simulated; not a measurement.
{"formula": "Cd2SnO4", "space_group": "Pbam", "property": "the gap and the moments in a hybrid functional", "method": {"name": "a hybrid functional, starting from the crystal as relaxed in r²SCAN", "program": "dft", "settings": {"hybrid": "r2SCAN0"}, "run_in": "r²SCAN0", "as_run": ["The DFT code calculated the crystal as relaxed in r²SCAN, with no atom moved, in r²SCAN0, which has 25% exact exchange at every range, with the rest of exchange and correlation from r²SCAN."], "in_general": "Bands and any moments are made self-consistent in the hybrid from the ground state's magnetic order, with atoms held and without spin–orbit coupling. The less a crystal screens, the more exact exchange it needs. In our tests against 125 nonmagnetic solids' measured gaps, HSE06 was mostly nearer where PBE0 gave under 5 eV, which averaged 0.5 too wide. PBE0 was nearer above. Beyond 6.5 eV both fell short. The DFT code gives the levels and the moments, and our own scripts find the band edges among them."}, "notes": ["The DFT code calculated the crystal as relaxed in r²SCAN, with no atom moved, in r²SCAN0, which has 25% exact exchange at every range, with the rest of exchange and correlation from r²SCAN."], "structure": {"cell": {"a": 5.586, "b": 9.935, "c": 3.2}, "sites": [["Cd", "4g", 0.06, 0.3233, 0], ["Sn", "2b", 0, 0, 0.5], ["O", "4g", 0.2343, 0.0408, 0], ["O", "4h", 0.1361, 0.8082, 0.5]], "relaxed_in": "r²SCAN", "starting_structure": "a measured one from the Crystallography Open Database"}, "values": {"band_gap_by_r²SCAN0_in_eV": 3.13}, "notes_on_the_results": {"notes": ["Band gap (r²SCAN0): 3.13 eV, indirect, from the zone-boundary point k = (0, 0, 0.5) to Γ. The least direct gap is 3.17 eV, at Γ. r²SCAN's own gap is 1.13 eV, and its least direct gap is 1.15 eV. Here k is in the reciprocal axes of the conventional cell."]}, "run_times": {"this_calculation": ["r²SCAN0 single point with band energies (14 atoms, 135 k-points, bands at 7 k-points): 2.5 min on 16 vCPUs (Intel Xeon)."]}}